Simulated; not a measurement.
{"material": "Ba₀.₅Sr₀.₅TiO₃/Ba₀.₅Pb₀.₅TiO₃ on Ba₀.₅Pb₀.₅TiO₃(001)", "family": "junctions of perovskite oxides", "design": {"substrate": "Ba0.5Pb0.5TiO3", "face": "001", "first": "Ba0.5Sr0.5TiO3", "second": "Ba0.5Pb0.5TiO3"}, "junction": "Ba₀.₅Sr₀.₅TiO₃/Ba₀.₅Pb₀.₅TiO₃ on Ba₀.₅Pb₀.₅TiO₃(001)", "structure": "perovskite", "substrate": "Ba₀.₅Pb₀.₅TiO₃", "face": "(001)", "method": {"program": "dft", "version": "0.2.0 for most permittivities and relaxations of superlattices", "settings": "PAW at 520 eV. Each layer is relaxed in r²SCAN as a strained bulk crystal. Its band edges are those of a dielectric-dependent hybrid, which is PBE0 with its share of exact exchange set once to the inverse of the layer's electronic permittivity in r²SCAN. r²SCAN adds the shifts from a finer k-mesh and from spin–orbit coupling. The potentials at the atoms of an r²SCAN superlattice line up the two layers, whose middles are held while the interfaces relax, and the barriers are the mean of its two interfaces'."}, "check_against_measurements": {"summary": "The barrier for holes was compared with five measured junctions (Schafranek et al., 2011; Treske et al., 2015; Baniecki et al., 2017; Kim et al., 2019; Hoffmann et al., 2026), which are too few for a verdict. Two of the five are photoemission values that their authors think 0.3 and 0.4 eV too small, and two more junctions were left out since laboratories disagree. Its mean error was 0.58 eV in a value, more than the measured values' mean size of 0.34 eV, and 0.43 eV in a change between two junctions, which beats predicting no change (0.73 eV) only through one of the five. Two barriers calculated as 1.1 eV were measured as 0.16 and 0.30 eV, and one calculated as −0.54 eV as 0.15 eV. HSE06, which hadn't been chosen beforehand, did better on the same five, with 0.37 eV in a value and 0.16 eV in a change. The barrier for electrons did worse than predicting no change, with a mean error of 1.2 eV on six junctions, whose values were derived from valence offsets and gaps, or from tunnelling fits that their authors call underestimates (Kim et al., 2017 and 2019; Cho et al., 2021). Alloys and the gaps are unchecked.", "properties": {"barrier for holes": {"bar": "missed, with too few cases, an error in a change of 0.43 eV, against a bar of 0.35 and 0.73 for predicting no change, and an error in a value of 0.58 eV, against a bar of 0.17", "least_change_taken_as_resolved": "0.75 eV"}}, "failed": {"barrier for electrons": "an error in a change of 0.83 eV, against a bar of 0.13 and 0.27 for predicting no change"}}, "warnings": "An alloy is one small ordered cell, the interfaces are undoped, and the atoms don't vibrate. Whether a layer could be grown, or would relax its strain, separate or take another structure, is untested. Each bulk layer keeps a centre of inversion, so a ferroelectric is calculated unpolarised. The superlattice's free planes can polarise. In five junctions with a titanate, barring their moves in the plane changed the r²SCAN line-up by up to 0.05 eV. Relaxed in the DFT code's r²SCAN, eleven alloys' lattice constants lay from 0.1% below to 0.8% above the interpolated ones, so an alloy's strains can be out by that much. Two B cations in equal amounts are in rock-salt order, whose gap may be far from a random alloy's. The layers share an AO plane at one interface and a BO₂ plane at the other, and the barriers are the mean of the two. Those planes leave no charge even where the cations' valences differ, so any electron gas is left out.", "definitions": "The barrier for electrons is the second layer's conduction edge less the first's, and that for holes is the first's valence edge less the second's. Of the four methods, the last is the result, and the only one that the check against measurements speaks of. The substrate only sets the lattice in the plane. Strain is positive under tension, against a lattice that in an alloy is interpolated linearly between calculated ones.", "barriers_from_the_first_layer_into_the_second_eV": {"r²SCAN": {"electrons": 0.021, "holes": -0.365}, "HSE06": {"electrons": 0.035, "holes": -0.641}, "dielectric-dependent hybrid": {"electrons": -0.039, "holes": -0.656}, "that hybrid with spin–orbit coupling": {"electrons": -0.054, "holes": -0.66}}, "calculated_alignment": "between straddling and staggered, as one barrier is under 0.1 eV", "layers": [{"material": "Ba₀.₅Sr₀.₅TiO₃", "is_an_ordered_model_of_an_alloy": true, "strains_along_the_cell_vectors_in_the_plane_percent": [0.36, 0.36], "principal_strains_in_the_plane_percent": [0.36, 0.36], "strain_along_the_growth_percent": -0.25, "mean_bonds_A": {"Ti–O": 1.978}, "mean_B_O_B_angles_degrees": {"in the plane": 178.2, "across the plane": 180.0}, "electronic_permittivity_r2scan": 5.85, "share_of_exact_exchange": 0.171, "orbitals_of_the_edges_r2scan": {"valence": {"O 2p": 1.0}, "conduction": {"Ti 3d": 0.999}}, "gap_eV": {"r²SCAN": 2.191, "HSE06": 3.254, "dielectric-dependent hybrid": 3.281, "that hybrid with spin–orbit coupling": 3.268}, "structure_before_relaxing_A": {"symbols": ["O", "O", "O", "O", "O", "O", "O", "O", "O", "O", "O", "O", "Ti", "Ti", "Ti", "Ti", "Ba", "Sr", "Ba", "Sr"], "cell": [[5.606, 0.0, 0.0], [0.0, 5.606, 0.0], [0.0, 0.0, 7.883077]], "positions": [[1.26135, 1.54165, -0.197072], [4.06435, 1.26135, 0.197072], [1.54165, 4.34465, -0.197072], [4.34465, 4.06435, 0.197072], [0.280307, 0.0, 1.970769], [2.522693, 2.803, 1.970769], [1.26135, 1.54165, 4.138611], [4.06435, 1.26135, 3.744467], [1.54165, 4.34465, 4.138611], [4.34465, 4.06435, 3.744467], [-0.280307, 0.0, 5.912308], [3.083307, 2.803, 5.912308], [0.0, 0.0, 0.0], [2.803, 2.803, 0.0], [0.0, 0.0, 3.941539], [2.803, 2.803, 3.941539], [2.803, 0.0, 1.970769], [0.0, 2.803, 1.970769], [2.803, 0.0, 5.912308], [0.0, 2.803, 5.912308]]}, "structure_after_relaxing_A": {"symbols": ["O", "O", "O", "O", "O", "O", "O", "O", "O", "O", "O", "O", "Ti", "Ti", "Ti", "Ti", "Ba", "Sr", "Ba", "Sr"], "cell": [[5.606, 0.0, 0.0], [0.0, 5.606, 0.0], [0.0, 0.0, 7.879868]], "positions": [[1.379839, 1.423168, 7.879643], [4.226507, 1.423505, 0.000516], [1.379493, 4.182495, 7.879352], [4.226161, 4.182832, 0.000225], [0.000464, -0.000229, 1.969967], [2.802357, 2.803098, 1.969967], [1.379839, 1.423168, 3.940159], [4.226507, 1.423505, 3.939418], [1.379493, 4.182495, 3.94045], [4.226161, 4.182832, 3.939709], [5.605536, 0.000229, 5.909901], [2.803643, 2.802902, 5.909901], [-0.0, -0.0, 0.0], [2.803, 2.803, 0.0], [-0.0, -0.0, 3.939934], [2.803, 2.803, 3.939934], [2.803016, -6.6e-05, 1.969967], [1.1e-05, 2.803045, 1.969967], [2.802984, 6.6e-05, 5.909901], [-1.1e-05, 2.802955, 5.909901]]}}, {"material": "Ba₀.₅Pb₀.₅TiO₃", "is_an_ordered_model_of_an_alloy": true, "strains_along_the_cell_vectors_in_the_plane_percent": [0.0, 0.0], "principal_strains_in_the_plane_percent": [0.0, 0.0], "strain_along_the_growth_percent": 0.01, "mean_bonds_A": {"Ti–O": 1.982}, "mean_B_O_B_angles_degrees": {"in the plane": 179.4, "across the plane": 179.9}, "electronic_permittivity_r2scan": 6.74, "share_of_exact_exchange": 0.148, "orbitals_of_the_edges_r2scan": {"valence": {"O 2p": 0.748, "Pb 6s": 0.251}, "conduction": {"Ti 3d": 0.998}}, "gap_eV": {"r²SCAN": 1.847, "HSE06": 2.648, "dielectric-dependent hybrid": 2.587, "that hybrid with spin–orbit coupling": 2.553}, "structure_before_relaxing_A": {"symbols": ["O", "O", "O", "O", "O", "O", "O", "O", "O", "O", "O", "O", "Ti", "Ti", "Ti", "Ti", "Ba", "Pb", "Ba", "Pb"], "cell": [[5.606, 0.0, 0.0], [0.0, 5.606, 0.0], [0.0, 0.0, 7.929]], "positions": [[1.26135, 1.54165, -0.198202], [4.06435, 1.26135, 0.198202], [1.54165, 4.34465, -0.198202], [4.34465, 4.06435, 0.198202], [0.280332, 0.0, 1.98225], [2.522668, 2.803, 1.98225], [1.26135, 1.54165, 4.162702], [4.06435, 1.26135, 3.766298], [1.54165, 4.34465, 4.162702], [4.34465, 4.06435, 3.766298], [-0.280332, 0.0, 5.94675], [3.083332, 2.803, 5.94675], [0.0, 0.0, 0.0], [2.803, 2.803, 0.0], [0.0, 0.0, 3.9645], [2.803, 2.803, 3.9645], [2.803, 0.0, 1.98225], [0.0, 2.803, 1.98225], [2.803, 0.0, 5.94675], [0.0, 2.803, 5.94675]]}, "structure_after_relaxing_A": {"symbols": ["O", "O", "O", "O", "O", "O", "O", "O", "O", "O", "O", "O", "Ti", "Ti", "Ti", "Ti", "Ba", "Pb", "Ba", "Pb"], "cell": [[5.606, 0.0, 0.0], [0.0, 5.606, 0.0], [0.0, 0.0, 7.929415]], "positions": [[1.393772, 1.409474, 7.927775], [4.212473, 1.409285, 0.001633], [1.393527, 4.196715, 7.927782], [4.212228, 4.196526, 0.00164], [0.00207, -0.000208, 1.982354], [2.800122, 2.803339, 1.982354], [1.393772, 1.409474, 3.966347], [4.212473, 1.409285, 3.963074], [1.393527, 4.196715, 3.96634], [4.212228, 4.196526, 3.963067], [5.60393, 0.000208, 5.947061], [2.805878, 2.802661, 5.947061], [-0.0, -0.0, 0.0], [2.803, 2.803, 0.0], [-0.0, -0.0, 3.964707], [2.803, 2.803, 3.964707], [2.803211, 1.5e-05, 1.982354], [0.0004, 2.803032, 1.982354], [2.802789, -1.5e-05, 5.947061], [-0.0004, 2.802968, 5.947061]]}}], "superlattice": {"thicknesses_A": {"Ba₀.₅Pb₀.₅TiO₃": 21.8, "Ba₀.₅Sr₀.₅TiO₃": 25.6}, "atoms_held": [1, 3, 6, 8, 11, 14, 17, 20, 23, 26, 29, 31, 34, 36, 39, 42, 45, 48, 51, 53, 56, 59, 63, 66, 70, 73, 76, 79, 82, 85, 89, 92, 95, 98, 102, 105, 108, 111, 115, 118], "structure_before_relaxing_A": {"symbols": ["O", "O", "O", "O", "O", "O", "O", "O", "O", "O", "O", "O", "O", "O", "O", "O", "O", "O", "O", "O", "O", "O", "O", "O", "O", "O", "O", "O", "O", "O", "O", "O", "O", "Ti", "Ti", "Ti", "Ti", "Ti", "Ti", "Ti", "Ti", "Ti", "Ti", "Ti", "Ba", "Ba", "Ba", "Pb", "Pb", "Pb", "Ba", "Ba", "Pb", "Pb", "Pb", "O", "O", "O", "O", "O", "O", "O", "O", "O", "O", "O", "O", "O", "O", "O", "O", "O", "O", "O", "O", "O", "O", "O", "O", "O", "O", "O", "O", "O", "O", "O", "O", "O", "O", "O", "O", "O", "O", "O", "Ti", "Ti", "Ti", "Ti", "Ti", "Ti", "Ti", "Ti", "Ti", "Ti", "Ti", "Ti", "Ti", "Ba", "Ba", "Ba", "Sr", "Sr", "Sr", "Ba", "Ba", "Ba", "Ba", "Sr", "Sr", "Sr"], "cell": [[5.606, 0.0, 0.0], [0.0, 5.606, 0.0], [0.0, 0.0, 47.415462]], "positions": [[1.393772, 1.409474, 47.413822], [1.393772, 1.409474, 7.927775], [1.393772, 1.409474, 15.85719], [4.212473, 1.409285, 7.931048], [4.212473, 1.409285, 15.860463], [1.393527, 4.196715, 47.413829], [1.393527, 4.196715, 7.927782], [1.393527, 4.196715, 15.857197], [4.212228, 4.196526, 7.931055], [4.212228, 4.196526, 15.86047], [0.00207, 5.605792, 1.982354], [0.00207, 5.605792, 9.911769], [0.00207, 5.605792, 17.841184], [2.800122, 2.803339, 1.982354], [2.800122, 2.803339, 9.911769], [2.800122, 2.803339, 17.841184], [1.393772, 1.409474, 3.966347], [1.393772, 1.409474, 11.895762], [1.393772, 1.409474, 19.825177], [4.212473, 1.409285, 3.963074], [4.212473, 1.409285, 11.892489], [4.212473, 1.409285, 19.821904], [1.393527, 4.196715, 3.96634], [1.393527, 4.196715, 11.895755], [1.393527, 4.196715, 19.82517], [4.212228, 4.196526, 3.963067], [4.212228, 4.196526, 11.892482], [4.212228, 4.196526, 19.821897], [5.60393, 0.000208, 5.947061], [5.60393, 0.000208, 13.876476], [2.805878, 2.802661, 5.947061], [2.805878, 2.802661, 13.876476], [2.805878, 2.802661, 21.805891], [-0.0, -0.0, 0.0], [-0.0, -0.0, 7.929415], [-0.0, -0.0, 15.85883], [2.803, 2.803, 7.929415], [2.803, 2.803, 15.85883], [-0.0, -0.0, 3.964707], [-0.0, -0.0, 11.894122], [-0.0, -0.0, 19.823537], [2.803, 2.803, 3.964707], [2.803, 2.803, 11.894122], [2.803, 2.803, 19.823537], [2.803211, 1.5e-05, 1.982354], [2.803211, 1.5e-05, 9.911769], [2.803211, 1.5e-05, 17.841184], [0.0004, 2.803032, 1.982354], [0.0004, 2.803032, 9.911769], [0.0004, 2.803032, 17.841184], [2.802789, 5.605985, 5.947061], [2.802789, 5.605985, 13.876476], [5.6056, 2.802968, 5.947061], [5.6056, 2.802968, 13.876476], [5.6056, 2.802968, 21.805891], [1.379839, 1.423168, 23.775633], [1.379839, 1.423168, 31.655501], [1.379839, 1.423168, 39.535369], [4.226507, 1.423505, 23.776374], [4.226507, 1.423505, 31.656242], [4.226507, 1.423505, 39.53611], [4.226507, 1.423505, 0.000516], [1.379493, 4.182495, 23.775342], [1.379493, 4.182495, 31.65521], [1.379493, 4.182495, 39.535078], [4.226161, 4.182832, 23.776083], [4.226161, 4.182832, 31.655951], [4.226161, 4.182832, 39.535819], [4.226161, 4.182832, 0.000225], [0.000464, 5.605771, 25.745825], [0.000464, 5.605771, 33.625693], [0.000464, 5.605771, 41.505561], [2.802357, 2.803098, 25.745825], [2.802357, 2.803098, 33.625693], [2.802357, 2.803098, 41.505561], [1.379839, 1.423168, 27.716017], [1.379839, 1.423168, 35.595885], [1.379839, 1.423168, 43.475753], [4.226507, 1.423505, 27.715276], [4.226507, 1.423505, 35.595144], [4.226507, 1.423505, 43.475012], [1.379493, 4.182495, 27.716308], [1.379493, 4.182495, 35.596176], [1.379493, 4.182495, 43.476044], [4.226161, 4.182832, 27.715567], [4.226161, 4.182832, 35.595435], [4.226161, 4.182832, 43.475303], [5.605536, 0.000229, 21.805891], [5.605536, 0.000229, 29.685759], [5.605536, 0.000229, 37.565627], [5.605536, 0.000229, 45.445495], [2.803643, 2.802902, 29.685759], [2.803643, 2.802902, 37.565627], [2.803643, 2.802902, 45.445495], [-0.0, -0.0, 23.775858], [-0.0, -0.0, 31.655726], [-0.0, -0.0, 39.535594], [2.803, 2.803, 23.775858], [2.803, 2.803, 31.655726], [2.803, 2.803, 39.535594], [2.803, 2.803, 0.0], [-0.0, -0.0, 27.715792], [-0.0, -0.0, 35.59566], [-0.0, -0.0, 43.475528], [2.803, 2.803, 27.715792], [2.803, 2.803, 35.59566], [2.803, 2.803, 43.475528], [2.803016, 5.605934, 25.745825], [2.803016, 5.605934, 33.625693], [2.803016, 5.605934, 41.505561], [1.1e-05, 2.803045, 25.745825], [1.1e-05, 2.803045, 33.625693], [1.1e-05, 2.803045, 41.505561], [2.802984, 6.6e-05, 21.805891], [2.802984, 6.6e-05, 29.685759], [2.802984, 6.6e-05, 37.565627], [2.802984, 6.6e-05, 45.445495], [5.605989, 2.802955, 29.685759], [5.605989, 2.802955, 37.565627], [5.605989, 2.802955, 45.445495]]}, "structure_after_relaxing_A": {"symbols": ["O", "O", "O", "O", "O", "O", "O", "O", "O", "O", "O", "O", "O", "O", "O", "O", "O", "O", "O", "O", "O", "O", "O", "O", "O", "O", "O", "O", "O", "O", "O", "O", "O", "Ti", "Ti", "Ti", "Ti", "Ti", "Ti", "Ti", "Ti", "Ti", "Ti", "Ti", "Ba", "Ba", "Ba", "Pb", "Pb", "Pb", "Ba", "Ba", "Pb", "Pb", "Pb", "O", "O", "O", "O", "O", "O", "O", "O", "O", "O", "O", "O", "O", "O", "O", "O", "O", "O", "O", "O", "O", "O", "O", "O", "O", "O", "O", "O", "O", "O", "O", "O", "O", "O", "O", "O", "O", "O", "O", "Ti", "Ti", "Ti", "Ti", "Ti", "Ti", "Ti", "Ti", "Ti", "Ti", "Ti", "Ti", "Ti", "Ba", "Ba", "Ba", "Sr", "Sr", "Sr", "Ba", "Ba", "Ba", "Ba", "Sr", "Sr", "Sr"], "cell": [[5.606, 0.0, 0.0], [0.0, 5.606, 0.0], [0.0, 0.0, 47.415462]], "positions": [[1.389733, 1.415975, 47.402316], [1.393772, 1.409474, 7.927775], [1.394007, 1.409235, 15.85671], [4.212473, 1.409285, 7.931048], [4.21226, 1.409018, 15.858509], [1.389488, 4.190214, 47.402323], [1.393527, 4.196715, 7.927782], [1.393762, 4.196954, 15.856717], [4.212228, 4.196526, 7.931055], [4.212015, 4.196793, 15.858516], [0.001817, 5.605792, 1.982939], [0.00207, 5.605792, 9.911769], [0.000706, 5.605792, 17.838685], [2.805263, 2.803339, 1.982943], [2.800122, 2.803339, 9.911769], [2.80182, 2.803339, 17.838686], [1.395362, 1.408731, 3.963934], [1.393772, 1.409474, 11.895762], [1.394647, 1.408561, 19.820902], [4.212793, 1.4087, 3.963015], [4.212473, 1.409285, 11.892489], [4.211605, 1.408398, 19.820247], [1.395117, 4.197458, 3.963927], [1.393527, 4.196715, 11.895755], [1.394402, 4.197628, 19.820895], [4.212548, 4.197111, 3.963008], [4.212228, 4.196526, 11.892482], [4.21136, 4.197413, 19.82024], [5.605268, 0.000208, 5.946976], [5.60393, 0.000208, 13.876476], [2.804905, 2.802661, 5.946956], [2.805878, 2.802661, 13.876476], [2.80381, 2.802661, 21.801151], [0.000459, 0.0, -0.0005], [0.0, 0.0, 7.929415], [-0.000203, 0.0, 15.857403], [2.803, 2.803, 7.929415], [2.803241, 2.803, 15.857393], [0.001065, 0.0, 3.964106], [0.0, 0.0, 11.894122], [-2.5e-05, 0.0, 19.819042], [2.803678, 2.803, 3.964124], [2.803, 2.803, 11.894122], [2.802878, 2.803, 19.819028], [2.80342, 1.5e-05, 1.976662], [2.803211, 1.5e-05, 9.911769], [2.803146, 1.5e-05, 17.838777], [-0.002072, 2.803032, 1.983436], [0.0004, 2.803032, 9.911769], [0.000769, 2.803032, 17.839909], [2.803151, 5.605985, 5.946859], [2.802789, 5.605985, 13.876476], [5.606017, 2.802968, 5.947209], [5.6056, 2.802968, 13.876476], [5.604868, 2.802968, 21.806333], [1.386369, 1.416572, 23.793665], [1.379839, 1.423168, 31.655501], [1.380197, 1.423154, 39.53542], [4.219825, 1.416884, 23.793974], [4.226507, 1.423505, 31.656242], [4.226821, 1.423467, 39.535755], [4.222005, 1.416501, -0.012568], [1.386023, 4.189091, 23.793374], [1.379493, 4.182495, 31.65521], [1.379851, 4.182509, 39.535129], [4.219479, 4.189453, 23.793683], [4.226161, 4.182832, 31.655951], [4.226475, 4.18287, 39.535464], [4.221659, 4.189836, -0.012859], [-2e-05, 5.605771, 25.74947], [0.000464, 5.605771, 33.625693], [0.000912, 5.605771, 41.505492], [2.802662, 2.803098, 25.749469], [2.802357, 2.803098, 33.625693], [2.803419, 2.803098, 41.50549], [1.379528, 1.423356, 27.719327], [1.379839, 1.423168, 35.595885], [1.380777, 1.423389, 43.474663], [4.226562, 1.423682, 27.71899], [4.226507, 1.423505, 35.595144], [4.227854, 1.423687, 43.474216], [1.379182, 4.182307, 27.719618], [1.379493, 4.182495, 35.596176], [1.380431, 4.182274, 43.474954], [4.226216, 4.182655, 27.719281], [4.226161, 4.182832, 35.595435], [4.227508, 4.18265, 43.474507], [5.60565, 0.000229, 21.801151], [5.605651, 0.000229, 29.687277], [5.605536, 0.000229, 37.565627], [5.60748, 0.000229, 45.445895], [2.803328, 2.802902, 29.68728], [2.803643, 2.802902, 37.565627], [2.805159, 2.802902, 45.445904], [-0.000132, 0.0, 23.780487], [0.0, 0.0, 31.655726], [0.000309, 0.0, 39.53544], [2.802783, 2.803, 23.780474], [2.803, 2.803, 31.655726], [2.803383, 2.803, 39.535437], [2.802663, 2.803, -0.000484], [-0.000139, 0.0, 27.718611], [0.0, 0.0, 35.59566], [0.001167, 0.0, 43.475139], [2.802887, 2.803, 27.718611], [2.803, 2.803, 35.59566], [2.804072, 2.803, 43.47514], [2.802802, 5.605934, 25.756549], [2.803016, 5.605934, 33.625693], [2.803642, 5.605934, 41.505172], [-0.000111, 2.803045, 25.747896], [1.1e-05, 2.803045, 33.625693], [0.000839, 2.803045, 41.506027], [2.802758, 6.6e-05, 21.804192], [2.80292, 6.6e-05, 29.687754], [2.802984, 6.6e-05, 37.565627], [2.803671, 6.6e-05, 45.440014], [5.605944, 2.802955, 29.686995], [5.605989, 2.802955, 37.565627], [5.606503, 2.802955, 45.448345]]}}, "run_times": ["r²SCAN relaxation of a strained layer in the DFT code, 4 runs (20 atoms): 27 to 55 s each on 16 vCPUs (AMD EPYC, Intel Xeon).", "r²SCAN bands and permittivity of a strained layer in the DFT code, 2 runs (20 atoms): 68 to 125 s each on 16 vCPUs (AMD EPYC, Intel Xeon).", "r²SCAN, HSE06, dielectric-dependent hybrid and spin–orbit levels of a strained layer in the DFT code, 2 runs (20 atoms): 170 to 197 s each on 16 vCPUs (AMD EPYC).", "r²SCAN relaxation of the superlattice (120 atoms): 232 s on 16 vCPUs (Intel Xeon)."]}